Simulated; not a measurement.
{"material": "amorphous Ge₀.₈B₀.₂O₁.₉ on GaN", "family": "amorphous insulators on GaN and silicon carbide", "design": {"channel": "GaN", "host": "Ge", "guest": "B", "share": 0.2, "nitrogen": 0}, "what": "one cell of amorphous Ge₀.₈B₀.₂O₁.₉", "formula": "B8Ge32O76", "method": "Quenched from the melt with the learned potential PET-MAD, which also gave the vibrations, and relaxed with its cell in r²SCAN (our DFT code). The gap with vibrations is from one snapshot, so its difference from the gap at rest is noisy. A gap is at Γ. It passes over one filled level for every 20 anions, and up to as many empty ones that are spread over fewer than ten atoms. The optical permittivity is from r²SCAN in VASP.", "check_against_measurements": {"summary": "Barriers for holes were compared with 18 photoemission values from three groups, mostly of simple oxides on GaN. A change of insulator within one group's values was 0.63 eV off, against 1.03 eV for predicting no change, but among the metal oxides alone it was hardly better than predicting no change. Barriers for electrons failed the same check (1.6 eV off, no better than no change), and oxynitrides, the interface's own dipole and the other properties are unchecked.", "properties": {"barrier for holes": {"bar": "missed, with an error in a change of 0.63 eV, where 0.5 was allowed and predicting no change gives 1.03", "least_change_taken_as_resolved": "0.65 eV"}}, "failed": {"barrier for electrons": "an error in a change of 1.63 eV, against a bar of 0.50 and 1.60 for predicting no change"}}, "known_limit": "Against 12 measured cases on GaN and SiC, ten of this method's conduction edges were within about 0.8 eV, as often high as low. MgO's was about 3 eV too low, and that of an oxide of Al and Ti 1.5 eV too high. So a change in the barrier for electrons between insulators was no better than predicting none.", "caveats": ["By our own rule, a cell is partly crystallised if its cations' strongest Bragg peak is over half a perfect crystal's. Glassy ones have 0.15 to 0.4 of it, and some lie between.", "The hybrid's gaps of these glasses can miss those of real films by about 2 eV either way. Silica's is 9.9 eV against a measured 8.9 (Afanas'ev and Stesmans, 2000), and MgO's barriers on GaN are 2.3 eV for holes and 0.1 for electrons, against a measured 1.2 and 2.8 (Supardan and colleagues, 2019)."], "quench_ps": 14.7, "partly_crystallised": false, "density_g_cm3": 3.267, "optical_permittivity_zz": 2.393, "gap_ev": {"r2scan": 4.109, "hse06": 5.339, "dielectric_dependent_pbe0": 7.919, "dielectric_dependent_pbe0_with_vibrations": 7.439}, "cations": {"B": {"anions_around": 3.0, "median_bond_angstrom": 1.367}, "Ge": {"anions_around": 4.062, "median_bond_angstrom": 1.749}}, "largest_force_left_ev_angstrom": 0.049, "structure_from_learned_potential": {"lattice_angstrom": [[12.23, 0.0, 0.0], [0.0, 12.23, 0.0], [0.0, 0.0, 12.23]], "sites_fractional": [["O", 0.0082, 0.0177, 0.6819], ["O", 0.7849, 0.9833, 0.5795], ["O", 0.5172, 0.8189, 0.4901], ["O", 0.2656, 0.9068, 0.1367], ["O", 0.529, 0.3853, 0.9913], ["O", 0.5699, 0.9897, 0.3162], ["O", 0.6956, 0.8961, 0.9336], ["Ge", 0.0875, 0.273, 0.4522], ["O", 0.5147, 0.2837, 0.8078], ["O", 0.0198, 0.1287, 0.8821], ["O", 0.5178, 0.4971, 0.7715], ["O", 0.4846, 0.7044, 0.6393], ["O", 0.4912, 0.0613, 0.5051], ["O", 0.8016, 0.7708, 0.7513], ["Ge", 0.421, 0.3923, 0.7642], ["O", 0.6044, 0.6962, 0.8425], ["Ge", 0.6812, 0.8131, 0.8175], ["Ge", 0.0132, 0.8656, 0.0074], ["O", 0.2592, 0.5122, 0.2441], ["O", 0.0849, 0.9227, 0.4892], ["O", 0.5152, 0.9894, 0.0374], ["Ge", 0.3052, 0.3557, 0.5153], ["Ge", 0.7128, 0.0186, 0.6955], ["Ge", 0.7914, 0.1906, 0.1085], ["Ge", 0.5848, 0.1009, 0.4062], ["O", 0.162, 0.3691, 0.5283], ["Ge", 0.6463, 0.0199, 0.9857], ["O", 0.6112, 0.1412, 0.9026], ["O", 0.8295, 0.5407, 0.8059], ["B", 0.2189, 0.9571, 0.047], ["Ge", 0.2053, 0.4232, 0.9343], ["Ge", 0.4139, 0.9604, 0.9396], ["O", 0.0585, 0.6748, 0.4769], ["O", 0.1082, 0.9661, 0.0374], ["O", 0.6932, 0.6103, 0.3176], ["O", 0.7215, 0.1105, 0.4462], ["B", 0.8032, 0.053, 0.4935], ["O", 0.6916, 0.2763, 0.0565], ["O", 0.706, 0.7541, 0.1342], ["O", 0.7159, 0.5148, 0.031], ["Ge", 0.579, 0.8568, 0.365], ["O", 0.6293, 0.9051, 0.7217], ["B", 0.5516, 0.7333, 0.5545], ["O", 0.131, 0.2773, 0.3132], ["O", 0.895, 0.4012, 0.2239], ["B", 0.3353, 0.7523, 0.8621], ["O", 0.337, 0.4344, 0.4007], ["O", 0.9229, 0.4582, 0.9977], ["O", 0.9141, 0.8528, 0.109], ["Ge", 0.5075, 0.1403, 0.765], ["Ge", 0.9489, 0.4978, 0.1333], ["Ge", 0.8875, 0.4057, 0.3675], ["B", 0.9643, 0.6219, 0.4492], ["O", 0.1093, 0.0388, 0.2672], ["O", 0.2302, 0.7531, 0.5235], ["O", 0.2572, 0.445, 0.066], ["O", 0.6459, 0.6741, 0.5383], ["Ge", 0.8791, 0.674, 0.8212], ["O", 0.4526, 0.0198, 0.8172], ["O", 0.7522, 0.0567, 0.0726], ["Ge", 0.7371, 0.6923, 0.4283], ["Ge", 0.5969, 0.4608, 0.0931], ["O", 0.6089, 0.4017, 0.2212], ["O", 0.3708, 0.6538, 0.8242], ["O", 0.2998, 0.1145, 0.2415], ["O", 0.1081, 0.1504, 0.5212], ["Ge", 0.6157, 0.6737, 0.2114], ["B", 0.2708, 0.5132, 0.3548], ["O", 0.6229, 0.1279, 0.6804], ["O", 0.2822, 0.0048, 0.9688], ["O", 0.2874, 0.9903, 0.5796], ["O", 0.9656, 0.5212, 0.4016], ["O", 0.8683, 0.6737, 0.4762], ["Ge", 0.4996, 0.638, 0.7644], ["O", 0.3238, 0.2179, 0.4764], ["B", 0.1702, 0.672, 0.4711], ["O", 0.9497, 0.3043, 0.4463], ["Ge", 0.244, 0.9803, 0.2582], ["O", 0.1464, 0.2001, 0.0895], ["O", 0.9013, 0.6269, 0.1721], ["Ge", 0.9499, 0.0279, 0.8103], ["O", 0.8087, 0.0551, 0.7973], ["O", 0.41, 0.8213, 0.9085], ["O", 0.9232, 0.2229, 0.0674], ["O", 0.7495, 0.383, 0.3984], ["O", 0.0893, 0.4979, 0.1504], ["Ge", 0.224, 0.8924, 0.4955], ["O", 0.3116, 0.3756, 0.8515], ["O", 0.8408, 0.6996, 0.9564], ["Ge", 0.022, 0.0383, 0.5418], ["O", 0.3807, 0.4007, 0.6274], ["Ge", 0.0439, 0.2176, 0.9904], ["O", 0.5238, 0.7676, 0.2678], ["O", 0.7718, 0.2107, 0.2479], ["O", 0.72, 0.8278, 0.3827], ["O", 0.0962, 0.3315, 0.9211], ["O", 0.9081, 0.0683, 0.4607], ["Ge", 0.8395, 0.7304, 0.095], ["Ge", 0.6759, 0.3061, 0.3007], ["Ge", 0.1642, 0.169, 0.2275], ["Ge", 0.6223, 0.2909, 0.9276], ["O", 0.2262, 0.7766, 0.8548], ["B", 0.1996, 0.4845, 0.1546], ["O", 0.07, 0.7328, 0.0014], ["O", 0.1618, 0.5466, 0.8787], ["O", 0.7341, 0.3527, 0.8596], ["O", 0.0152, 0.6864, 0.7812], ["O", 0.2878, 0.9011, 0.3658], ["O", 0.9608, 0.9026, 0.8793], ["Ge", 0.1212, 0.6809, 0.8773], ["Ge", 0.3674, 0.1079, 0.5575], ["O", 0.2264, 0.5924, 0.4187], ["O", 0.5649, 0.2309, 0.3532], ["Ge", 0.7979, 0.4653, 0.9237], ["O", 0.3932, 0.1727, 0.6816], ["O", 0.5364, 0.5851, 0.133]]}, "structure_after_r2scan": {"lattice_angstrom": [[12.153, -0.26, -0.258], [-0.26, 12.236, 0.022], [-0.258, 0.022, 12.406]], "sites_fractional": [["O", 0.013, 0.0255, 0.6837], ["O", 0.7766, 0.9878, 0.5844], ["O", 0.5085, 0.8015, 0.4809], ["O", 0.275, 0.9155, 0.1381], ["O", 0.5309, 0.3722, 0.995], ["O", 0.5491, 0.9798, 0.3168], ["O", 0.6998, 0.9016, 0.9334], ["Ge", 0.0877, 0.2644, 0.4451], ["O", 0.5079, 0.2803, 0.8151], ["O", 0.0232, 0.1315, 0.8867], ["O", 0.5139, 0.4986, 0.7871], ["O", 0.4865, 0.6913, 0.633], ["O", 0.4935, 0.0674, 0.5043], ["O", 0.7966, 0.7791, 0.753], ["Ge", 0.4162, 0.3901, 0.7777], ["O", 0.6018, 0.701, 0.8415], ["Ge", 0.6791, 0.8202, 0.8178], ["Ge", 0.0155, 0.868, 0.0057], ["O", 0.2665, 0.4993, 0.2537], ["O", 0.0815, 0.9125, 0.4983], ["O", 0.5203, 0.9873, 0.0356], ["Ge", 0.3049, 0.3585, 0.5227], ["Ge", 0.7099, 0.0262, 0.697], ["Ge", 0.802, 0.1935, 0.1126], ["Ge", 0.5804, 0.0938, 0.3996], ["O", 0.1608, 0.3617, 0.5261], ["Ge", 0.6508, 0.0212, 0.9866], ["O", 0.617, 0.1409, 0.9039], ["O", 0.8215, 0.5475, 0.8088], ["B", 0.2256, 0.9593, 0.0471], ["Ge", 0.2042, 0.4303, 0.9412], ["Ge", 0.4163, 0.9578, 0.9363], ["O", 0.0566, 0.6763, 0.485], ["O", 0.114, 0.9696, 0.0395], ["O", 0.69, 0.6116, 0.3124], ["O", 0.7205, 0.0989, 0.4354], ["B", 0.7987, 0.0449, 0.4923], ["O", 0.7132, 0.2835, 0.0514], ["O", 0.7069, 0.7547, 0.1325], ["O", 0.7149, 0.5198, 0.0282], ["Ge", 0.5687, 0.847, 0.3608], ["O", 0.6239, 0.9117, 0.7241], ["B", 0.5488, 0.7204, 0.5473], ["O", 0.1347, 0.2738, 0.3117], ["O", 0.8999, 0.4065, 0.2237], ["B", 0.3361, 0.7521, 0.8552], ["O", 0.3397, 0.4547, 0.425], ["O", 0.922, 0.4635, 0.0005], ["O", 0.9189, 0.8555, 0.1052], ["Ge", 0.5058, 0.141, 0.7638], ["Ge", 0.9525, 0.5047, 0.1344], ["Ge", 0.8895, 0.4032, 0.3648], ["B", 0.9596, 0.6228, 0.4541], ["O", 0.1112, 0.037, 0.2603], ["O", 0.2372, 0.7498, 0.5183], ["O", 0.2569, 0.4543, 0.0724], ["O", 0.6439, 0.6665, 0.5319], ["Ge", 0.8727, 0.6821, 0.8228], ["O", 0.4483, 0.0211, 0.8162], ["O", 0.756, 0.0595, 0.0781], ["Ge", 0.7324, 0.692, 0.4252], ["Ge", 0.5992, 0.4588, 0.0902], ["O", 0.613, 0.3969, 0.2151], ["O", 0.3652, 0.6573, 0.8093], ["O", 0.3059, 0.1163, 0.2537], ["O", 0.1096, 0.141, 0.511], ["Ge", 0.6135, 0.6726, 0.2047], ["B", 0.2687, 0.5162, 0.3624], ["O", 0.623, 0.1354, 0.6858], ["O", 0.2857, 0.9981, 0.9643], ["O", 0.2895, 0.9914, 0.57], ["O", 0.9603, 0.5202, 0.413], ["O", 0.866, 0.6775, 0.4719], ["Ge", 0.4964, 0.6371, 0.7624], ["O", 0.329, 0.2263, 0.4744], ["B", 0.1669, 0.6701, 0.47], ["O", 0.9504, 0.2955, 0.4338], ["Ge", 0.2451, 0.9807, 0.2581], ["O", 0.1619, 0.2006, 0.0909], ["O", 0.903, 0.6311, 0.1699], ["Ge", 0.9545, 0.0301, 0.8089], ["O", 0.8142, 0.0596, 0.7958], ["O", 0.4161, 0.8196, 0.9032], ["O", 0.9396, 0.2148, 0.0827], ["O", 0.7511, 0.3796, 0.3936], ["O", 0.0945, 0.5135, 0.1552], ["Ge", 0.2216, 0.8885, 0.4921], ["O", 0.3074, 0.3791, 0.8631], ["O", 0.8376, 0.7067, 0.9556], ["Ge", 0.022, 0.0296, 0.5433], ["O", 0.3718, 0.3993, 0.6431], ["Ge", 0.051, 0.2166, 0.9973], ["O", 0.5192, 0.7608, 0.256], ["O", 0.7765, 0.2124, 0.2478], ["O", 0.7118, 0.8284, 0.3844], ["O", 0.0918, 0.3371, 0.9316], ["O", 0.9046, 0.0504, 0.4609], ["Ge", 0.8389, 0.7324, 0.0933], ["Ge", 0.677, 0.3007, 0.2943], ["Ge", 0.1716, 0.1689, 0.2286], ["Ge", 0.6259, 0.2884, 0.9306], ["O", 0.2273, 0.7767, 0.8546], ["B", 0.2031, 0.4892, 0.161], ["O", 0.0727, 0.7376, 0.0011], ["O", 0.1583, 0.5505, 0.8837], ["O", 0.7278, 0.3588, 0.8573], ["O", 0.0092, 0.6906, 0.7852], ["O", 0.2776, 0.895, 0.3632], ["O", 0.9643, 0.9046, 0.8767], ["Ge", 0.1186, 0.6836, 0.8805], ["Ge", 0.3697, 0.1119, 0.5498], ["O", 0.2066, 0.5927, 0.4064], ["O", 0.5651, 0.2206, 0.3396], ["Ge", 0.7951, 0.4705, 0.9249], ["O", 0.3934, 0.1705, 0.6759], ["O", 0.5349, 0.5786, 0.1257]]}, "run_times": ["r²SCAN and HSE06 on the channel's crystal in our DFT code (4 atoms): 11 s on 16 vCPUs (Intel Xeon).", "melt, quench and vibrations of the glass with PET-MAD, 6 runs (116 atoms): 2,607 to 2,742 s each on 4 vCPUs (AMD EPYC).", "r²SCAN relaxation of the glass in our DFT code, 6 runs (116 atoms): 144 to 982 s each on 16 vCPUs (AMD EPYC, Intel Xeon).", "levels of the glass in our DFT code, once with HSE06 and twice with dielectric-dependent PBE0, 6 runs (116 atoms): 396 to 903 s each on 16 vCPUs (AMD EPYC, Intel Xeon).", "melt and quench of the insulator on the channel with PET-MAD, 10 runs (293 atoms): 1,197 to 1,933 s each on 16 vCPUs (AMD EPYC).", "r²SCAN relaxation of the stack in our DFT code, 10 runs (383 atoms): 331 to 1,830 s each on 16 vCPUs (AMD EPYC, Intel Xeon)."]}